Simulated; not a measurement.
{"property": "migration barrier of a dopant or an impurity", "host": "Al2O3", "host_structure": "θ-phase", "guest": "Na", "defect": "interstitial Na", "charge": 1, "unpaired_electrons": 0, "choice_of_charge": "Only this charge was tried. It needn't be the stable one at a given Fermi level.", "definition": "The highest point of the lowest path that was found on which the guest can travel without end in at least one direction, counted from the defect's lowest form (a form is a relaxed local minimum), at a fixed charge and spin. As for diffusion in equilibrium, the path needn't pass through that form, though a guest that starts there has to get out of it first. The guest may take a host atom's site while that atom stays beside it (within 3.3 Å for the lowest form, unless the path has a lower one, and about 4.7 Å on the way, or 0.3 Å more in the larger cell). It leaves out the energy to form the defect, and any trapping at others.", "method": "Plane-wave PAW DFT in our DFT code, on the host's r²SCAN lattice, with the supercell fixed and all atoms free. Forms were relaxed from many starts and joined by climbing-image elastic bands, in r²SCAN at 420 eV, in 100 sites with one mean-value k-point. The search then went on from its low forms and hops in 240 sites with the Γ point. In all it took 121 relaxations and 89 bands in r²SCAN. r²SCAN's barrier is from single points on the deciding structures, at 520 eV with one mean-value k-point. HSE06's adds to each of those the change from r²SCAN to HSE06 in the 100-site cell, where both relaxed the forms and the bands. HSE06 had no search of its own. The barrier has no spin polarisation. Single points at 420 eV, with the searches' k-points, then tested the lowest form and the highest saddle against r²SCAN's triplet and, if that lay under 2.5 eV above, against a start with opposite spins. Warnings about magnetism can come from those. A charged cell has a uniform background, and no correction, which would nearly cancel in a barrier. There is no zero-point, thermal, spin–orbit or added dispersion term.", "known_errors": "Against measured barriers of interstitials, r²SCAN missed 13 in covalent semiconductors, mostly silicon, by 0.11 eV on average (at worst 0.75 too low); 5 of H, Li and He in TiO₂, SnO₂ and In₂O₃ by 0.42 eV on average (at worst 1.15 too low); and 10 loosely measured ones, most in nitrides, by 0.43 eV on average (at worst 1.15 too low). HSE06 did about as well. None was of a halogen or in HfO₂, ZrO₂ or Al₂O₃, and a measured barrier can include trapping or be along a harder direction. The search can miss a lower form or path. A second one, with other random starts and twice the effort, moved 3 of 97 barriers by over 0.1 eV. VASP, on the same structures, came within 0.02 eV of 18 r²SCAN barriers of closed-shell defects in hosts with a gap, on average, and 0.11 at worst.", "migration_barrier_eV": {"r2SCAN": 0.37, "HSE06": 0.39}, "r2SCAN_barrier_is_for_travel": "along [0 1 0]", "directions": {"about": "These are r²SCAN's as relaxed, and those by extent count from form A. Directions and planes are in the conventional cell, and stand for their equivalents, which together may span more dimensions than one path does. All but the lowest had a lighter search, and so are upper bounds.", "r2SCAN_barriers_by_extent_of_travel_eV": {"along [0 1 0]": 0.37, "within the (1 0 0) plane": 2.03, "in all three dimensions": 2.29}}, "path": {"about": "Structures and energies here are r²SCAN's as relaxed, before the final single points, and energies count from form A. A letter stands for all of a form's copies by symmetry, and a hop may be taken either way. Up to five of the lowest forms are listed, with those on the path. Other atoms than those named may lie well off their sites.", "forms": {"A": {"r2SCAN_energy_eV": 0.0, "is": "Na between the sites. Nearest to the guest are 3 O at 1.91 to 2.07 Å, 2 Al at 2.33 Å and 2 O at 2.33 Å."}, "B": {"r2SCAN_energy_eV": 0.05, "is": "Na between the sites. Nearest to the guest are 3 O at 2.00 to 2.03 Å, 3 O at 2.26 to 2.44 Å and 2 Al at 2.38 to 2.47 Å."}, "C": {"r2SCAN_energy_eV": 0.7, "is": "Na between the sites. Nearest to the guest are 5 O at 1.93 to 2.40 Å."}, "D": {"r2SCAN_energy_eV": 1.19, "is": "Na between the sites, with a displaced Al atom 2.5 Å from it. Nearest to the guest are 6 O at 1.96 to 2.26 Å and 1 Al at 2.35 Å."}, "E": {"r2SCAN_energy_eV": 1.25, "is": "Na between the sites. Nearest to the guest are 6 O at 2.03 to 2.04 Å and 2 Al at 2.12 Å."}}, "hops": [{"hop": 1, "between": ["A", "B"], "largest_moves": "Al by 1.1 Å and Na by 0.6 Å", "r2SCAN_energies_along_it_eV": [0.0, 0.37, 0.23, 0.1, 0.05], "is_the_highest": true}, {"hop": 2, "between": ["B", "B"], "largest_moves": "Na by 2.0 Å", "r2SCAN_energies_along_it_eV": [0.05, 0.23, 0.31, 0.23, 0.05]}], "a_sequence_of_hops_that_repeats": [1, 2, 1], "at_the_highest_saddle": "Nearest to the guest are 6 O at 1.93 to 2.41 Å and 2 Al at 2.34 to 2.37 Å."}, "r2SCAN_as_relaxed_by_sites_in_the_supercell_eV": {"100": 0.41, "240": 0.37, "100, for the larger cell's form and saddle": 0.41}, "structures": {"about": "The cells are the host's r²SCAN ones. The atoms are those within 4.5 Å of the guest, in Å from it, as r²SCAN relaxed them. The saddle needn't lie beside the lowest form.", "space_group": "C2/m (12)", "conventional_cell_ang": [[11.807, 0.0, 0.0], [0.0, 2.909, 0.0], [-1.365, 0.0, 5.451]], "supercell_ang": [[2.729, 8.728, -10.903], [2.729, -8.728, -10.903], [-13.171, 0.0, 5.451]], "lowest_form": ["Na 0.00 0.00 0.00", "O -1.91 0.00 0.15", "O 1.09 -1.48 -0.96", "O 1.09 1.48 -0.96", "Al 1.55 1.56 0.77", "Al 1.55 -1.56 0.77", "O 0.07 -1.42 1.85", "O 0.07 1.42 1.85", "O 2.32 0.00 1.01", "Al 1.36 0.00 -2.21", "Al -2.09 0.00 -1.62", "O -0.58 0.00 -2.65", "Al -1.91 -1.49 1.35", "Al -1.91 1.49 1.35", "O -1.51 -2.89 0.18", "O -1.51 2.89 0.18", "Al -0.09 0.00 3.27", "O -1.95 0.00 2.67", "O 3.15 0.00 -1.83", "O -2.87 1.52 -1.87", "O -2.87 -1.52 -1.87", "Al -1.88 -2.92 -1.53", "Al -1.88 2.92 -1.53", "Al 1.28 -2.93 -2.13", "Al 1.28 2.93 -2.13", "O 2.36 -3.03 1.03", "O 2.36 3.03 1.03", "O 1.75 0.00 3.62", "O -0.56 -2.89 -2.75", "O -0.56 2.89 -2.75", "O 1.42 -1.44 -3.49", "O 1.42 1.44 -3.49", "O -3.72 -1.50 1.04", "O -3.72 1.50 1.04", "Al 4.17 0.00 1.33", "Al -0.42 1.46 -4.11", "Al -0.42 -1.46 -4.11", "O -1.94 -2.89 2.68", "O -1.94 2.89 2.68", "Al -0.11 -2.92 3.30", "Al -0.11 2.92 3.30"], "highest_saddle": ["Na 0.00 0.00 0.00", "O 1.93 -0.19 0.00", "O -1.09 1.31 1.15", "O 0.02 1.27 -1.76", "O -0.93 -1.63 1.11", "Al -1.39 -1.78 -0.60", "O 0.04 -1.62 -1.71", "Al -1.89 1.36 -0.42", "O -2.23 -0.28 -0.89", "Al 1.96 1.32 -1.22", "Al -1.25 -0.19 2.38", "Al 2.12 -0.18 1.75", "Al 1.98 -1.67 -1.19", "O 0.66 -0.16 2.83", "Al 0.18 -0.14 -3.12", "O 1.59 2.71 -0.03", "O 2.04 -0.18 -2.52", "O 1.60 -3.08 -0.03", "O -3.06 -0.20 2.00", "Al 1.97 2.74 1.68", "O 2.94 1.32 2.02", "Al -1.20 2.77 2.32", "O -2.27 2.92 -0.93", "O -1.66 -0.18 -3.48", "O 2.94 -1.68 2.02", "O 0.64 2.71 2.90", "O -2.26 -3.21 -0.86", "Al -1.18 -3.10 2.29", "Al 1.97 -3.10 1.68", "O 3.78 1.31 -0.89", "O -1.34 1.27 3.67", "Al 0.18 2.71 -3.11", "O -1.33 -1.62 3.65", "O 3.79 -1.67 -0.89", "O -4.04 1.30 -0.05", "O 2.05 2.73 -2.53", "Al -4.07 -0.24 -1.22", "O 0.65 -3.07 2.91", "Al 0.20 -3.08 -3.15", "O -0.86 4.19 1.16", "Al -1.21 4.24 -0.55", "O 2.04 -3.08 -2.53", "Al 0.51 1.29 4.27", "O 0.51 1.28 -4.28"]}, "warnings_in_any_run_including_those_set_aside": {"cutoff_below_recommended": "The cutoff of 420 eV is below the recommended 500 eV.", "neb_end_point": "The last end point is at least 0.033 eV higher than another geometry on the same side of the energy maximum, so the barrier from this end point is underestimated.", "lost_moment": "An atom or the cell lost its initial magnetic moment."}, "run_times": ["a first look at one charge, with several r²SCAN relaxations side by side, in our DFT code (101 atoms): 100 s on 16 vCPUs (AMD EPYC).", "a stretch of the search, which is many r²SCAN relaxations and elastic bands, in our DFT code, 2 runs (101 to 241 atoms): 1,422 to 3,988 s each on 16 vCPUs (AMD EPYC).", "r²SCAN single point, in our DFT code, 2 runs (101 atoms): 12 to 14 s each on 16 vCPUs (AMD EPYC).", "r²SCAN single point, at the higher cutoff and on the finer mesh, in our DFT code, 5 runs (241 atoms): 21 to 32 s each on 16 vCPUs (AMD EPYC).", "relaxations in r²SCAN and then in HSE06, in our DFT code, 2 runs (101 atoms): 47 to 52 s each on 16 vCPUs (AMD EPYC).", "elastic bands in r²SCAN and then in HSE06, with their ends' relaxations, in our DFT code, 3 runs (101 atoms): 156 to 220 s each on 16 vCPUs (AMD EPYC).", "HSE06 single point, in our DFT code (101 atoms): 33 s on 16 vCPUs (AMD EPYC).", "r²SCAN single points that test a closed shell against spin-polarised states, in our DFT code, 3 runs (101 to 241 atoms): 36 to 54 s each on 16 vCPUs (AMD EPYC)."]}